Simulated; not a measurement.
{"formula": "LaC2IO6", "space_group": "C2/c", "property": "spin–orbit splittings at the band edges", "method": {"name": "r²SCAN with spin–orbit coupling", "program": "dft", "known_error": "In our tests on 11 semiconductors with no atom heavier than tellurium, r²SCAN's split-off energies were typically 5% under the measured ones (in Carrier and Wei, arXiv:cond-mat/0403409), while its gaps are usually too narrow, and its spin splittings have had only one test against measurement (Sakano et al., arXiv:1205.3005)."}, "notes": ["The bands, and so the gap, were made self-consistent with spin–orbit coupling, with no atom moved.", "The crystal has an inversion, which with time reversal keeps every level twofold, so no band's spins are split.", "Coordinates of k are in the reciprocal axes of the conventional cell.", "The remaining notes are on the crystal's structure and ground state.", "The gap in r²SCAN is typically 20 to 30% too narrow, by our tests.", "With spin–orbit coupling a gap in r²SCAN is usually too narrow, so it needn't be nearer the real one than the gap without."], "values": {"r²SCAN_gap_without_the_coupling_eV": 3.38, "r²SCAN_gap_with_the_coupling_eV": 3.21, "valence_top_at": "near k = (0.17, 0, 0.29)", "conduction_bottom_at": "near k = (0.25, 0, −0.29)", "valence_spin_splitting_meV": 0, "valence_spin_splitting_coefficient_α_eV_Å": 0, "conduction_spin_splitting_meV": 0, "conduction_spin_splitting_coefficient_α_eV_Å": 0}, "structure": {"cell": {"a": 9.714, "b": 9.405, "c": 7.98, "beta": 123.68}, "sites": [["La", "4e", 0, 0.074, 0.25], ["C", "8f", 0.2429, 0.3588, 0.2203], ["I", "4e", 0, 0.6038, 0.25], ["O", "8f", 0.1331, 0.0873, 0.6171], ["O", "8f", 0.1503, 0.2653, 0.2163], ["O", "8f", 0.2272, 0.4124, 0.0578]], "relaxed_in": "r²SCAN", "starting_structure": "a calculated one from the Alexandria database"}, "ground_state": {"method": "r²SCAN", "program": "dft", "energy_above_hull_meV_per_atom": 51, "magnetic_order": "none"}, "notes_on_the_results": {"notes": ["Without the coupling, the valence edge at the zone-boundary point k = (0.5, 0.5, 0) has three levels within 330 meV. With it, the second pair of levels there lies 126 meV lower than the first, and the third 684 meV lower. The closest fit to one threefold level has a split-off energy of 566 meV. That doesn't count as a value, since levels so far apart may be unrelated, and fit by chance.", "Without the coupling, the conduction edge isn't a threefold level that lies clear of the other bands, so it gets no split-off energy."]}, "run_times": {"this_property": ["r²SCAN+SOC single point with band energies (20 atoms, 32 k-points, with a search for the band edges over many further k-points): 36 s on 16 vCPUs (Intel Xeon)."]}}